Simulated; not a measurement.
{"formula": "Nb(PF6)F4", "space_group": "P-1", "property": "band gap under pressure", "method": {"name": "r²SCAN+rVV10, from cells of slightly less and more volume with the shape and atoms relaxed, at 0 K", "program": "dft", "known_error": "In our tests of r²SCAN on nine mostly stiff crystals without moments, the gap's dE/d ln V was on average 1.0 eV from the measured one and its dE/dP 7 meV per GPa, though a soft crystal's error per GPa can be many times that."}, "notes": ["Its molecules, chains or layers are only weakly bound to one another, so the modulus, and any slope per GPa, is rough.", "The remaining notes are on the crystal's structure and ground state.", "The gap of a halide in r²SCAN+rVV10 is typically 25 to 35% too narrow, by our tests."], "caution": "Some of these results are doubtful; see the notes after them.", "values": {"gap_slope_with_pressure_meV_per_GPa": 24.2, "gap_slope_with_log_volume_eV": -0.34, "least_direct_gap_slope_with_log_volume_eV": -0.37, "hydrostatic_bulk_modulus_GPa": 14.2}, "structure": {"cell": {"a": 5.52, "b": 6.625, "c": 9.214, "alpha": 88.96, "beta": 72.94, "gamma": 78.21}, "sites": [["Nb", "2i", 0.1689, 0.3632, 0.2269], ["P", "2i", 0.4627, 0.262, 0.6919], ["F", "2i", 0.0071, 0.2097, 0.1401], ["F", "2i", 0.0943, 0.2792, 0.4233], ["F", "2i", 0.1592, 0.5963, 0.1163], ["F", "2i", 0.2233, 0.4571, 0.6622], ["F", "2i", 0.276, 0.1082, 0.7177], ["F", "2i", 0.3005, 0.8961, 0.2817], ["F", "2i", 0.3547, 0.549, 0.3383], ["F", "2i", 0.3609, 0.3424, 0.8651], ["F", "2i", 0.4393, 0.7795, 0.4849], ["F", "2i", 0.499, 0.2262, 0.1365]], "relaxed_in": "r²SCAN+rVV10", "starting_structure": "a guess, made by putting other elements into another crystal's structure, and relaxing or resizing it with learned potentials"}, "ground_state": {"method": "r²SCAN+rVV10", "program": "dft", "energy_above_hull_meV_per_atom": 36, "band_gap_eV": 5.18, "magnetic_order": "none"}, "notes_on_the_results": {"notes": ["With 2% less and more volume (steps of 0.02 in ln V), and the shape and atoms relaxed, the pressure changes by +0.31 and −0.26 GPa, which is a bulk modulus of 14.2 GPa. Each 1% of volume changes a by 0.09%, b by 0.46% and c by 0.38%, and the angles too.", "The r²SCAN+rVV10 gap changes by +8 meV when squeezed and by −6 meV when stretched, so dE/d ln V is −0.34 eV and dE/dP is 24.2 meV per GPa.", "The least direct gap changes by +8 meV when squeezed and by −6 meV when stretched, so its dE/d ln V is −0.37 eV and its dE/dP is 25.8 meV per GPa.", "A slope of under 1 eV in the volume is within the method's error, so even its sign is unsure."]}, "run_times": {"this_property": ["r²SCAN+rVV10 relaxation in a fixed cell, 11 runs (24 atoms, 140 k-points): from 22 s (2 steps) to 81 s (5 steps) on 16 vCPUs, summing to 7.7 min.", "r²SCAN+rVV10 single point with band energies, 3 runs (24 atoms, 32 k-points): from 10 s (bands at 66 k-points) to 11 s (bands at 82 k-points) on 16 vCPUs (AMD EPYC), summing to 32 s.", "Together these used 2.2 vCPU-hours."]}}